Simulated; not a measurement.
{"formula": "SrCu2P4", "space_group": "Fddd", "property": "electric field gradients and quadrupole couplings", "method": {"name": "r²SCAN", "program": "dft", "known_error": "In our tests on 74 crystals, 83 quadrupole couplings of various elements lay typically 10% from the measured ones, and within 25% four times in five, though small ones can be far off."}, "notes": ["The gradients are for atoms at rest. Vzz is the tensor's principal value of largest size. A coupling is the size of eQVzz/h, for the isotope's tabulated quadrupole moment Q (Stone, IAEA, INDC(NDS)-0833, 2021)."], "caution": "Some of these results are doubtful; see the notes after them.", "structure": {"origin_choice": 2, "cell": {"a": 5.341, "b": 9.871, "c": 19.217}, "sites": [["Sr", "8a", 0.125, 0.125, 0.125], ["Cu", "16g", 0.125, 0.125, 0.5015], ["P", "32h", 0.0547, 0.3121, 0.5721]], "relaxed_in": "r²SCAN", "starting_structure": "a calculated one, made by putting other elements into a structure from the Materials Project or the Crystallography Open Database and relaxing it with the learned potential PET-OMat"}, "values": {"sites": {"Sr": {"Vzz_1e21_V_per_m2": 6.0, "asymmetry": 0.32, "isotope": "87Sr", "quadrupole_coupling_size_MHz": 44.3, "highest_NQR_line_MHz": 7.32}, "Cu": {"Vzz_1e21_V_per_m2": 1.65, "asymmetry": 0.81, "Vzz_axis": "at 70° to its shortest bond (to P)", "isotope": "63Cu", "quadrupole_coupling_size_MHz": 8.78, "highest_NQR_line_MHz": 4.85}, "P": {"Vzz_1e21_V_per_m2": -10.2, "asymmetry": 0.74}}}, "ground_state": {"method": "r²SCAN", "program": "dft", "energy_above_hull_meV_per_atom": 0, "magnetic_order": "none"}, "notes_on_the_results": {"notes": ["By Löwdin's projections, Cu's d orbitals hold 9.72 electrons, and dxy + dx²−y² − (dxz + dyz)/2 − dz² is 0.00, with z along the axis of Vzz. These counts move charge from anions to cations, so they compare only between sites with like neighbours, and to about 0.03 electron. A positive imbalance makes Vzz more positive, but uneven p orbitals, which aren't counted, often outweigh it.", "At Sr and P, a coarser mesh of k-points may change the gradient by up to a quarter, or by 0.04 × 10²¹ V/m² where it is small.", "Where the asymmetry is near 1, Vzz's sign and axis say little."]}, "run_times": {"this_property": ["r²SCAN single point with electric field gradients, 2 runs (14 atoms): 11 s (384 k-points) and 22 s (768 k-points) on 16 vCPUs (AMD EPYC).", "r²SCAN single point (14 atoms, 384 k-points): 14 s on 16 vCPUs (AMD EPYC).", "Together these used 13 vCPU-minutes."]}}